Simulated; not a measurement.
{"material": "amorphous C₈₁H₁₉ at 2.910 g/cm³", "family": "covalent amorphous films", "design": {"base": "C", "second": "H", "second_percent": 19, "third": null, "third_percent": 0, "fourth": null, "fourth_percent": 0, "packing": 95}, "nominal_atomic_percent": {"C": 81.0, "H": 19.0}, "method": "One cell of this glass, which learned potentials quenched from the melt and DFT then relaxed. One cell's values scatter about the glass's. Springs hindered gas molecules from forming while it was hot, and where there is Si they also hinder any O from bonding to C or H. The density is an input. So fast a quench leaves far more dangling bonds than a real film has, and the composition may really crystallise or unmix. VASP then calculated the cells in r²SCAN+rVV10 at one k-point, without spin. A cell counts as relaxed if no force is over 0.15 eV/Å. A learned potential proposes how the ions follow a strain or a field, and directions in which it slides are pinned. That can leave one cell's modulus a fifth too high. The moduli are Voigt's averages, an upper bound. Neighbours are counted within 0.4 Å of the sum of their covalent radii but not across four-membered rings, and their means are over the atoms other than hydrogen. The mean bond length averages each kind of bond's median, and leaves out bonds to hydrogen. The formation energy is from the elements' crystals and molecules, whose runs had their own cutoff and k-meshes, with no correction. The electrons' responses are plain r²SCAN's. The spectrum is of independent electrons on a finer mesh, with the empty bands raised by HSE06's shift. The index is at 633 nm, from ε∞ in a finite field, with that spectrum's dispersion. A defect's absorption can pull a cell's index below √ε∞.", "check_against_measurements": {"summary": "Against measurements on deposited films, at their measured densities, this method's mean error, and its root-mean-square error in a change, were: Young's modulus 15% high and 31% (9 cases, and 4 with no value); index 31% high and 76% (10 cases, and 7 with no value); dielectric constant κ 4% low and 23% (13 cases, and 1 with no value). Over amorphous materials of all sorts, they were 1% high and 2% for 50 bond lengths, and 1% high and 13% for 53 coordination numbers. The index did no better than predicting no change. No formation energy or thermal conductivity was compared.", "properties": {"Young's modulus": {"bar": "missed, with an error in a change of 31%, against a bar of 22% and 143% for predicting no change", "least_change_taken_as_resolved": "37%"}, "dielectric constant κ": {"bar": "missed, with an error in a change of 23%, against a bar of 15% and 40% for predicting no change", "least_change_taken_as_resolved": "27%"}, "mean bond length": {"bar": "missed, with an error in a change of 2.7% among films, against a bar of 2% and 22% for predicting no change", "least_change_taken_as_resolved": "4%"}, "mean coordination number": {"bar": "missed, with an error in a change of 13% (15% among films), against a bar of 10% and 69% for predicting no change", "least_change_taken_as_resolved": "17%"}}, "failed": {"refractive index": "an error in a change of 76%, against a bar of 3.5% and 18% for predicting no change"}}, "atoms_in_the_cell": {"C": 94, "H": 22}, "density_g_per_cm3": 2.91, "youngs_modulus_gpa": 599.312, "mean_coordination": 3.66, "mean_bond_length_angstrom": 1.507, "formation_energy_ev_per_atom": 0.423, "pressure_gpa": 23.139, "bulk_modulus_gpa": 347.926, "shear_modulus_gpa": 247.055, "failures": [], "structure_from_the_learned_potential": {"cubic_cell_side_angstrom": 8.693, "positions_angstrom": {"C": [[4.27, 4.371, 6.465], [1.591, 2.932, 5.286], [3.942, 3.37, 4.26], [6.873, 0.046, 6.066], [4.532, 7.283, 1.066], [4.844, 4.06, 3.492], [5.723, 2.077, 5.313], [0.72, 3.93, 0.469], [1.608, 2.886, 1.072], [4.137, 2.392, 0.841], [0.58, 8.373, 2.657], [3.202, 3.689, 7.168], [4.403, 2.402, 5.132], [6.709, 4.984, 7.015], [8.125, 2.472, 4.248], [5.916, 4.027, 0.493], [5.321, 8.388, 4.271], [0.485, 8.409, 6.676], [0.699, 7.245, 5.754], [1.495, 1.544, 4.672], [1.272, 2.877, 2.57], [8.233, 6.352, 5.306], [0.028, 1.068, 4.655], [5.452, 2.67, 0.488], [8.566, 5.011, 4.448], [3.027, 3.444, 0.945], [6.96, 6.72, 0.58], [7.346, 4.9, 3.495], [2.998, 6.931, 1.164], [1.637, 5.058, 0.046], [7.919, 5.584, 0.266], [0.752, 7.447, 0.303], [8.51, 2.813, 2.802], [5.484, 6.294, 0.52], [3.817, 0.951, 1.176], [6.89, 7.52, 6.962], [2.189, 5.654, 1.352], [5.283, 5.001, 1.172], [2.358, 2.647, 6.669], [0.125, 3.556, 5.15], [2.729, 8.025, 7.621], [1.807, 0.438, 2.468], [6.591, 8.154, 4.781], [0.833, 5.861, 2.097], [5.179, 0.663, 3.307], [3.534, 1.654, 6.017], [6.155, 0.336, 0.18], [7.098, 7.95, 8.364], [4.514, 0.852, 6.777], [8.64, 8.42, 8.185], [6.207, 4.042, 4.042], [2.873, 8.227, 4.642], [0.236, 1.187, 8.496], [2.47, 0.717, 5.482], [7.416, 7.142, 1.902], [7.604, 7.327, 4.22], [4.18, 8.435, 7.643], [3.791, 5.453, 5.777], [2.964, 8.556, 3.169], [5.77, 1.041, 6.26], [4.244, 7.667, 4.819], [2.321, 0.553, 1.038], [4.706, 8.633, 0.378], [8.249, 0.71, 6.024], [0.248, 7.256, 1.772], [4.026, 0.545, 2.617], [7.828, 2.11, 8.571], [2.498, 5.14, 5.223], [7.811, 4.074, 2.351], [2.538, 3.8, 4.47], [2.954, 4.391, 8.379], [8.612, 4.866, 1.415], [6.463, 1.656, 0.148], [1.64, 1.622, 7.569], [1.85, 0.31, 6.843], [6.2, 1.64, 3.04], [1.937, 4.102, 3.142], [1.9, 1.727, 3.22], [7.183, 6.266, 6.45], [8.55, 8.519, 3.775], [1.554, 1.585, 0.35], [8.196, 3.4, 8.427], [7.188, 4.473, 8.33], [2.201, 7.897, 0.343], [0.582, 6.083, 8.294], [4.585, 6.466, 5.361], [4.382, 4.912, 2.39], [6.622, 2.529, 4.245], [2.952, 4.536, 2.039], [1.75, 7.271, 4.902], [2.068, 6.083, 4.185], [5.612, 4.2, 6.793], [1.055, 5.323, 3.464], [7.018, 6.395, 3.152]], "H": [[5.947, 6.502, 3.246], [8.182, 1.618, 6.595], [0.553, 6.17, 7.225], [8.2, 2.01, 2.148], [4.86, 7.435, 2.086], [6.064, 4.353, 5.069], [2.882, 7.366, 2.217], [5.858, 2.296, 2.271], [4.374, 5.925, 2.797], [7.059, 1.106, 2.664], [2.91, 6.26, 3.538], [5.729, 3.222, 7.221], [8.352, 3.575, 6.134], [6.932, 3.732, 1.847], [2.95, 1.994, 3.221], [3.724, 5.136, 8.492], [1.735, 5.081, 5.998], [7.017, 8.14, 2.069], [5.274, 6.139, 8.152], [5.647, 6.304, 5.457], [4.761, 7.585, 7.282], [2.675, 7.043, 7.155]]}}, "structure_relaxed_by_dft": {"cubic_cell_side_angstrom": 8.693, "positions_angstrom": {"C": [[4.26, 4.407, 6.465], [1.591, 2.943, 5.291], [3.94, 3.365, 4.248], [6.869, 0.027, 6.085], [4.521, 7.271, 1.056], [4.833, 4.053, 3.474], [5.738, 2.079, 5.334], [0.715, 3.929, 0.472], [1.607, 2.882, 1.077], [4.146, 2.391, 0.853], [0.6, 8.373, 2.662], [3.164, 3.713, 7.171], [4.418, 2.454, 5.178], [6.726, 4.98, 7.028], [8.126, 2.48, 4.25], [5.92, 4.03, 0.494], [5.327, 8.388, 4.244], [0.481, 8.407, 6.668], [0.714, 7.234, 5.753], [1.497, 1.557, 4.677], [1.257, 2.879, 2.57], [8.241, 6.346, 5.306], [0.037, 1.083, 4.654], [5.451, 2.666, 0.489], [8.556, 5.018, 4.45], [3.027, 3.441, 0.956], [6.961, 6.724, 0.595], [7.339, 4.909, 3.496], [2.981, 6.919, 1.157], [1.624, 5.05, 0.044], [7.911, 5.586, 0.281], [0.744, 7.449, 0.3], [8.503, 2.818, 2.809], [5.494, 6.292, 0.529], [3.824, 0.937, 1.17], [6.905, 7.502, 6.968], [2.17, 5.642, 1.343], [5.263, 4.996, 1.164], [2.353, 2.651, 6.672], [0.12, 3.565, 5.162], [2.724, 8.019, 7.62], [1.817, 0.449, 2.476], [6.593, 8.172, 4.793], [0.826, 5.865, 2.095], [5.217, 0.63, 3.281], [3.529, 1.673, 6.043], [6.151, 0.321, 0.178], [7.093, 7.941, 8.371], [4.505, 0.843, 6.782], [8.63, 8.416, 8.176], [6.207, 4.036, 4.043], [2.887, 8.236, 4.65], [0.25, 1.196, 8.464], [2.484, 0.727, 5.486], [7.421, 7.157, 1.905], [7.619, 7.372, 4.211], [4.179, 8.417, 7.631], [3.786, 5.468, 5.78], [2.981, 8.583, 3.183], [5.77, 1.03, 6.277], [4.253, 7.665, 4.801], [2.322, 0.551, 1.044], [4.704, 8.623, 0.374], [8.25, 0.715, 6.012], [0.255, 7.258, 1.776], [4.034, 0.528, 2.604], [7.823, 2.111, 8.549], [2.491, 5.147, 5.221], [7.805, 4.07, 2.356], [2.537, 3.807, 4.469], [2.948, 4.395, 8.385], [8.601, 4.864, 1.421], [6.466, 1.641, 0.129], [1.615, 1.609, 7.58], [1.856, 0.306, 6.843], [6.257, 1.605, 3.044], [1.925, 4.106, 3.143], [1.889, 1.741, 3.226], [7.215, 6.259, 6.46], [8.564, 8.529, 3.772], [1.552, 1.579, 0.362], [8.184, 3.405, 8.45], [7.18, 4.458, 8.358], [2.188, 7.897, 0.342], [0.567, 6.08, 8.296], [4.6, 6.463, 5.301], [4.366, 4.918, 2.383], [6.627, 2.538, 4.239], [2.939, 4.53, 2.046], [1.766, 7.278, 4.911], [2.059, 6.089, 4.179], [5.601, 4.233, 6.818], [1.044, 5.329, 3.466], [7.02, 6.416, 3.154]], "H": [[5.947, 6.526, 3.241], [8.18, 1.628, 6.581], [0.547, 6.173, 7.226], [8.185, 2.007, 2.162], [4.818, 7.437, 2.084], [6.045, 4.355, 5.068], [2.855, 7.3, 2.186], [6.0, 2.227, 2.22], [4.361, 5.937, 2.772], [7.135, 1.038, 2.787], [2.894, 6.26, 3.528], [5.721, 3.253, 7.24], [8.33, 3.589, 6.144], [6.927, 3.72, 1.866], [2.933, 2.014, 3.234], [3.71, 5.151, 8.471], [1.719, 5.099, 5.988], [7.016, 8.155, 2.068], [5.305, 6.138, 8.15], [5.655, 6.267, 5.322], [4.758, 7.563, 7.264], [2.652, 7.034, 7.157]]}}, "run_times": ["melt and quenches on learned NEPs in LAMMPS, and an anneal on PET-MAD-S 1.6, 6 runs (115 to 116 atoms): 7,327 to 7,563 s each on 4 vCPUs (AMD EPYC).", "r²SCAN+rVV10 relaxation in VASP, 6 runs (115 to 116 atoms): 310 to 1,383 s each on 16 vCPUs (AMD EPYC, Intel Xeon).", "r²SCAN response to a field in VASP (116 atoms): 791 s on 16 vCPUs (AMD EPYC).", "r²SCAN+rVV10 force constants in VASP (116 atoms): 576 s on 16 vCPUs (AMD EPYC).", "r²SCAN+rVV10 elastic constants in VASP, 6 runs (115 to 116 atoms): 671 to 1,987 s each on 16 vCPUs (AMD EPYC, Intel Xeon).", "HSE06 levels in VASP, 4 runs (115 to 116 atoms): 69 to 608 s each on 16 vCPUs (AMD EPYC, Intel Xeon).", "r²SCAN optical spectrum in VASP, 4 runs (115 to 116 atoms): 248 to 1,341 s each on 16 vCPUs (AMD EPYC, Intel Xeon).", "r²SCAN response to a field in VASP, with no result, 3 runs: 50 to 363 s each on 16 vCPUs (AMD EPYC)."]}